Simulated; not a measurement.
{"material": "amorphous SiO₂/largely crystalline HfO₂ with an oxide layer of 75% B and 25% Zr", "family": "dipole layers between amorphous silica and largely crystalline hafnia", "design": {"dopant": "B", "codopant": "Zr", "share": 25}, "added_cations_1e14_per_cm2": {"B": 5.44, "Zr": 1.81}, "method": "Learned potentials made this structure. NEP89 quenched the two films, and PET-MAD relaxed them, and then, with every mass set to 25 u, melted the middle of the stack at 5000 K, held it at 3200 K for 4.5 ps, cooled it to 1400 K in 9 ps and then to 100 K, and relaxed it. r²SCAN at 500 eV (PAW, Γ point, dipole correction) then relaxed it for up to 12 steps, towards 0.12 eV/Å. Atoms tagged 0 stayed where the potentials put them, and those tagged 2 moved as one body. The undoped stacks' and crystalline oxides' values were calculated beforehand in the DFT code, with the same PAW files. A threshold shift is the vacuum step of a blank, which is the same stack with a layer of HfO₂, less this stack's.", "check_against_measurements": "This method missed its check: for six elements, differences between mean shifts were 0.32 V off, where 0.25 was allowed and predicting no change gives 0.44. That supports a large change's direction, and not its size. The other quantities are unchecked. No measured shift was compared for B. No measured shift was compared for Zr.", "limits": "There is no silicon channel, gate metal or fixed charge, and the layer was put at the interface by hand. The potentials have no explicit long-range electrostatics. PET-MAD's energies favour large dipoles more than r²SCAN's do, so it probably exaggerates differences between layers. The slab's free faces can set its gap. The melt's height is fixed by an assumed volume for each oxide, which the added thickness mostly repeats.", "note": "This is one small glass. Its step scatters from glass to glass by 0.6 to 1.2 V, depending on the layer, so only the mean of many is a prediction. A state's shares are as the DFT code divides it among the atoms, and another division would give other shares.", "zero_of_the_shifts": "The blank only adds HfO₂ to HfO₂, which should shift nothing, yet its vacuum step lies 0.26 ± 0.05 V from that of the stack with no layer, for an unknown cause. So the zero of these shifts is unsure by about that much, and those from the blank were mostly more negative than the measured ones. This layer's mean shift is negative from the blank and positive from the stack with no layer, so the calculation doesn't show which way it moves a threshold.", "threshold_shift_of_all_cells_V": {"mean": -0.006, "standard_error": 0.083, "cells": 126, "mean_from_the_stack_with_no_layer": 0.252}, "left_out_of_the_mean_because": "the gap was under 0.2 eV", "r2SCAN": {"vacuum_step_hafnia_less_silica_eV": -4.148, "slab_gap_eV": 0.055, "highest_filled_state_shares": {"O": 0.93, "Si": 0.07, "Hf": 0.0, "B": 0.0, "Zr": 0.0}, "lowest_empty_state_shares": {"O": 0.4, "Si": 0.0, "Hf": 0.6, "B": 0.0, "Zr": 0.0}, "threshold_shift_V": 2.522, "largest_force_left_eV_per_angstrom": 0.824, "dopants": {"B": {"effective_coordination_number": 2.71, "oxygen_bond_angstrom": 1.348, "share_of_its_oxygens_on_Si": 0.25, "share_of_its_oxygens_on_Hf": 0.44}, "Zr": {"effective_coordination_number": 4.79, "oxygen_bond_angstrom": 2.07, "share_of_its_oxygens_on_Si": 0.36, "share_of_its_oxygens_on_Hf": 0.27}}, "Si_O_Si_bridges": 43, "oxygens_on_one_Si": 10, "O_O_bonds": 0}, "structure_from_the_learned_potentials": {"cell_angstrom": [10.5, 10.5, 29.0], "elements": "O Si O O O O O O O O O O O Si Si Si O O Si Si O O O O Si Si O Si Si O Si O Si O O O O Si O Si Si O O O Si O O O O O Si O O O O O O O Si O Si O Si O O Si Si Si Si O O O O Hf O O O Hf O O O Hf O O Hf O O Hf Hf O O Hf O O O O Hf O O O O Hf Hf O Hf O Hf Hf O Hf O O O Hf O O Hf O O Hf O O O Hf Hf O Hf O O O O Hf Hf O O Hf O O O O O Hf O O O O B B Zr O B Zr O O B O O O O B O O O B O", "tags": "100110001110111100110010000011100110110001111101011010011110000111001100121121222111221122211111122121222221211212221121221121112212211221112221111111111111111111111", "positions_angstrom": [[9.997, 8.602, 12.945], [8.002, 7.991, 6.228], [7.133, 3.147, 7.599], [7.959, 6.477, 9.563], [1.064, 4.961, 10.718], [8.863, 3.274, 5.692], [6.727, 7.056, 5.842], [1.797, 2.548, 8.678], [9.323, 5.236, 12.387], [2.374, 6.26, 15.562], [2.364, 7.062, 11.007], [3.029, 1.208, 6.764], [7.729, 7.542, 12.442], [6.399, 10.27, 11.921], [10.094, 1.945, 12.072], [1.716, 4.953, 14.795], [7.755, 9.486, 5.567], [6.931, 1.698, 5.342], [5.212, 4.973, 11.645], [2.89, 8.344, 11.804], [6.109, 5.636, 7.974], [7.339, 0.576, 7.703], [10.491, 1.687, 10.561], [2.779, 5.827, 8.58], [5.842, 5.8, 6.387], [6.678, 1.872, 8.47], [9.803, 2.257, 8.147], [6.895, 0.259, 6.144], [4.927, 9.176, 9.599], [1.232, 5.507, 13.376], [0.372, 4.76, 12.189], [10.271, 7.116, 8.36], [10.006, 3.238, 6.829], [10.485, 0.701, 13.027], [6.172, 3.7, 11.392], [5.298, 10.439, 6.146], [5.713, 6.126, 10.671], [7.074, 2.386, 11.457], [10.113, 4.796, 7.274], [2.876, 5.554, 6.98], [8.895, 7.682, 9.018], [7.285, 1.954, 9.936], [8.517, 2.436, 12.186], [6.09, 10.016, 10.36], [8.773, 8.664, 11.902], [9.049, 10.333, 15.593], [8.03, 8.326, 7.813], [3.665, 4.799, 11.128], [1.516, 6.285, 6.395], [7.987, 10.06, 12.104], [0.609, 9.732, 13.308], [4.183, 9.732, 8.312], [6.136, 1.327, 12.264], [0.881, 2.665, 6.18], [4.234, 6.1, 6.257], [9.207, 8.55, 10.351], [1.076, 9.593, 14.859], [3.867, 9.045, 10.774], [2.501, 5.63, 10.246], [3.01, 3.944, 6.787], [10.464, 6.344, 6.936], [6.355, 4.455, 5.572], [4.367, 0.51, 7.35], [0.444, 3.206, 12.628], [0.787, 0.03, 8.656], [6.372, 6.509, 9.278], [2.219, 2.569, 7.098], [7.271, 3.165, 5.986], [0.498, 1.539, 9.024], [5.658, 7.904, 8.985], [9.401, 7.14, 5.93], [5.075, 1.674, 8.252], [7.327, 2.06, 20.008], [9.121, 10.116, 23.23], [1.929, 9.976, 18.104], [9.399, 9.744, 18.234], [5.621, 8.652, 21.836], [9.233, 6.009, 19.525], [2.121, 0.875, 21.65], [2.122, 3.401, 21.838], [7.372, 0.909, 23.605], [7.521, 8.59, 18.157], [5.602, 9.43, 13.033], [2.372, 7.222, 17.778], [7.37, 7.534, 22.126], [3.87, 6.16, 23.597], [3.82, 10.052, 19.978], [4.0, 3.45, 18.241], [2.122, 10.118, 23.231], [3.872, 8.968, 23.657], [9.119, 0.87, 21.647], [5.528, 0.743, 19.538], [9.035, 2.272, 18.117], [7.18, 10.068, 19.473], [6.994, 1.104, 15.336], [3.763, 7.33, 19.975], [7.329, 3.434, 18.37], [3.872, 0.91, 23.601], [2.122, 8.65, 21.839], [1.8, 9.431, 12.265], [5.622, 6.126, 21.644], [2.08, 5.932, 19.522], [3.871, 2.285, 22.13], [9.121, 3.396, 21.841], [5.622, 4.869, 23.226], [7.368, 3.72, 23.656], [3.87, 7.536, 22.128], [0.301, 3.288, 17.438], [7.37, 8.968, 23.653], [3.675, 8.763, 18.462], [3.944, 2.119, 19.929], [0.373, 3.717, 23.656], [5.737, 2.172, 18.039], [5.622, 10.119, 23.23], [9.123, 8.647, 21.838], [0.369, 6.158, 23.606], [8.982, 0.787, 19.506], [6.96, 9.605, 16.477], [9.125, 6.119, 21.645], [2.197, 0.938, 19.504], [2.116, 6.124, 21.647], [3.872, 3.719, 23.656], [0.341, 4.759, 19.079], [0.284, 10.208, 16.554], [0.371, 7.53, 22.131], [3.874, 4.84, 19.754], [5.628, 6.087, 19.494], [5.688, 4.732, 17.941], [0.372, 8.967, 23.658], [7.371, 6.161, 23.597], [4.002, 2.454, 16.235], [2.121, 4.868, 23.229], [7.37, 2.282, 22.131], [0.387, 7.157, 19.996], [2.645, 4.969, 17.546], [0.372, 2.282, 22.13], [5.621, 3.402, 21.836], [4.76, 10.346, 17.74], [5.574, 7.726, 18.196], [0.329, 1.507, 19.988], [5.624, 0.876, 21.649], [9.122, 4.867, 23.23], [0.369, 0.907, 23.602], [8.71, 4.602, 17.254], [7.503, 7.346, 19.92], [3.21, 1.638, 11.656], [3.656, 1.718, 12.777], [3.562, 2.771, 14.995], [5.18, 0.548, 15.908], [4.358, 9.493, 15.006], [8.511, 5.838, 16.639], [7.729, 5.879, 13.365], [8.684, 6.894, 17.59], [0.586, 1.571, 16.52], [2.506, 6.166, 16.888], [2.879, 3.821, 14.557], [0.593, 4.342, 15.789], [8.15, 6.023, 15.366], [4.012, 1.779, 14.071], [4.536, 8.952, 13.751], [2.094, 2.621, 18.338], [3.704, 8.022, 13.202], [7.5, 4.836, 19.75], [7.751, 0.027, 15.754], [5.771, 5.396, 13.133]]}, "structure_after_r2SCAN": {"cell_angstrom": [10.5, 10.5, 29.0], "elements": "O Si O O O O O O O O O O O Si Si Si O O Si Si O O O O Si Si O Si Si O Si O Si O O O O Si O Si Si O O O Si O O O O O Si O O O O O O O Si O Si O Si O O Si Si Si Si O O O O Hf O O O Hf O O O Hf O O Hf O O Hf Hf O O Hf O O O O Hf O O O O Hf Hf O Hf O Hf Hf O Hf O O O Hf O O Hf O O Hf O O O Hf Hf O Hf O O O O Hf Hf O O Hf O O O O O Hf O O O O B B Zr O B Zr O O B O O O O B O O O B O", "tags": "100110001110111100110010000011100110110001111101011010011110000111001100121121222111221122211111122121222221211212221121221121112212211221112221111111111111111111111", "positions_angstrom": [[9.752, 8.554, 12.905], [8.002, 7.991, 6.228], [7.133, 3.147, 7.599], [7.977, 6.453, 9.574], [0.999, 4.808, 10.506], [8.863, 3.274, 5.692], [6.727, 7.056, 5.842], [1.797, 2.548, 8.678], [9.145, 5.063, 12.028], [2.331, 6.376, 15.04], [2.492, 6.73, 11.078], [3.029, 1.208, 6.764], [7.502, 7.416, 12.289], [6.148, 10.384, 12.045], [10.124, 1.859, 11.987], [1.616, 5.044, 14.392], [7.755, 9.486, 5.567], [6.931, 1.698, 5.342], [5.09, 4.884, 11.585], [2.846, 8.124, 11.73], [6.109, 5.636, 7.974], [7.339, 0.576, 7.703], [10.457, 1.681, 10.481], [2.779, 5.827, 8.58], [5.842, 5.8, 6.387], [6.678, 1.872, 8.47], [9.803, 2.257, 8.147], [6.895, 0.259, 6.144], [4.876, 9.164, 9.602], [0.984, 5.58, 13.04], [0.21, 4.665, 11.922], [10.271, 7.116, 8.36], [10.006, 3.238, 6.829], [10.59, 0.597, 12.885], [6.47, 3.877, 11.654], [5.298, 10.439, 6.146], [5.655, 5.972, 10.583], [7.122, 2.402, 11.506], [10.113, 4.796, 7.274], [2.876, 5.554, 6.98], [8.895, 7.682, 9.018], [7.182, 2.018, 9.974], [8.536, 2.229, 12.232], [5.852, 10.102, 10.511], [8.512, 8.618, 11.884], [9.019, 10.524, 15.223], [8.03, 8.326, 7.813], [3.654, 4.459, 10.957], [1.516, 6.285, 6.395], [7.667, 9.948, 12.319], [0.506, 9.552, 13.111], [4.183, 9.732, 8.312], [6.029, 1.477, 12.298], [0.881, 2.665, 6.18], [4.234, 6.1, 6.257], [9.006, 8.63, 10.349], [1.04, 9.41, 14.639], [3.781, 8.837, 10.696], [2.486, 5.402, 10.149], [3.01, 3.944, 6.787], [10.464, 6.344, 6.936], [6.355, 4.455, 5.572], [4.367, 0.51, 7.35], [0.405, 3.172, 12.547], [0.786, -0.029, 8.596], [6.397, 6.498, 9.268], [2.219, 2.569, 7.098], [7.271, 3.165, 5.986], [0.512, 1.447, 8.945], [5.772, 7.954, 9.101], [9.401, 7.14, 5.93], [5.075, 1.674, 8.252], [7.331, 2.209, 19.498], [9.11, 10.264, 22.676], [1.904, 10.132, 17.598], [9.405, 9.834, 17.799], [5.61, 8.801, 21.283], [9.238, 6.127, 18.942], [2.11, 1.024, 21.096], [2.111, 3.549, 21.284], [7.361, 1.058, 23.052], [7.507, 8.73, 17.588], [5.191, 9.854, 13.322], [2.324, 7.413, 17.218], [7.359, 7.682, 21.572], [3.858, 6.308, 23.044], [3.83, 10.189, 19.357], [4.012, 3.632, 17.72], [2.11, 10.266, 22.677], [3.861, 9.116, 23.104], [9.108, 1.018, 21.093], [5.504, 0.911, 18.979], [8.961, 2.366, 17.574], [7.151, 10.242, 18.874], [6.947, 1.285, 14.99], [3.755, 7.519, 19.384], [7.314, 3.608, 17.908], [3.86, 1.058, 23.047], [2.11, 8.799, 21.285], [1.633, 9.1, 12.074], [5.611, 6.275, 21.091], [2.095, 6.12, 18.97], [3.86, 2.433, 21.577], [9.11, 3.544, 21.288], [5.61, 5.018, 22.673], [7.357, 3.868, 23.102], [3.859, 7.685, 21.574], [0.273, 3.343, 17.033], [7.359, 9.116, 23.099], [3.698, 8.949, 17.744], [3.928, 2.273, 19.42], [0.361, 3.865, 23.102], [5.719, 2.42, 17.598], [5.611, 10.267, 22.676], [9.112, 8.795, 21.284], [0.357, 6.306, 23.052], [8.953, 0.918, 18.978], [6.897, 9.673, 15.884], [9.114, 6.268, 21.092], [2.208, 1.085, 18.956], [2.104, 6.273, 21.094], [3.861, 3.868, 23.102], [0.39, 4.885, 18.629], [0.252, 10.307, 16.17], [0.36, 7.679, 21.578], [3.882, 4.999, 19.262], [5.601, 6.276, 18.943], [5.712, 4.941, 17.427], [0.361, 9.115, 23.104], [7.36, 6.309, 23.044], [4.041, 2.581, 15.727], [2.11, 5.017, 22.676], [7.359, 2.431, 21.578], [0.362, 7.307, 19.448], [2.728, 5.182, 17.045], [0.36, 2.43, 21.576], [5.61, 3.55, 21.282], [4.77, 10.636, 17.184], [5.58, 7.902, 17.635], [0.316, 1.69, 19.403], [5.613, 1.024, 21.095], [9.11, 5.016, 22.676], [0.358, 1.056, 23.048], [8.784, 4.803, 16.962], [7.499, 7.512, 19.362], [3.04, 1.301, 11.241], [3.282, 1.55, 12.393], [3.362, 2.8, 14.568], [5.103, 0.603, 15.266], [4.063, 9.229, 15.212], [8.499, 5.937, 16.182], [7.489, 5.645, 12.979], [8.697, 7.08, 17.01], [0.635, 1.671, 16.078], [2.5, 6.345, 16.352], [2.753, 3.893, 14.137], [0.555, 4.477, 15.47], [8.034, 5.899, 14.944], [3.481, 1.621, 13.72], [4.255, 8.904, 13.899], [2.134, 2.786, 17.823], [3.67, 7.965, 13.157], [7.482, 4.994, 19.3], [7.712, 0.182, 15.311], [5.406, 5.422, 13.071]]}, "run_times": ["melt and quench of 2 cells with the learned potential PET-MAD, 64 runs (165 atoms): 2,003 to 8,393 s each on 4 vCPUs (AMD EPYC, Intel Xeon).", "r²SCAN relaxation, 128 runs (165 atoms): 113 to 844 s each on 16 vCPUs (AMD EPYC, Intel Xeon).", "HSE06 single point, 4 runs (165 atoms): 447 to 680 s each on 16 vCPUs (AMD EPYC, Intel Xeon)."]}